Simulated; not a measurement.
{"formula": "Sc6Ag5Zn", "space_group": "Immm", "property": "optical response and colour of a metal", "method": {"name": "r²SCAN", "program": "dft", "known_error": "In our tests on 21 metals, its reflectance near 633 nm missed the measured one by 4 percentage points in the median, but by 19 to 28 in copper, TiN and AuAl₂, and in an earlier test by 38 in VN."}, "notes": ["The spectrum is that of independent particles, without local fields or spin–orbit coupling. The free electrons' damping isn't calculated, but taken as 0.1 eV. The transitions between bands are smeared by 0.1 eV, and their lifetimes, which would smooth peaks and dips, are left out.", "A reflectance is a flat surface's at normal incidence, and the colour is that of its mirror reflection in daylight. They and ε are means over polarisations. The film is free-standing and has that mean ε, and the sunlight is AM1.5G. The sphere is far smaller than the wavelength, and a value for a range is a mean over photon energy. The dip is the lowest clear local minimum from 390 to 750 nm, and its place is only rough.", "r²SCAN puts the filled d bands of Ag too high, so any transitions from them begin too low, in a true metal by some tenths of an eV.", "The lowest plasmon is taken as the first energy at which ε₁ rises through zero with an ε₂ under 2, or under 5 if that zero is sharp. The strongest peak of energy loss can lie far higher. Over 8 eV ε₁ often grazes zero, so the plasmon can be many eV wide, and another zero could have counted. Its energy hasn't been tested against measurement."], "values": {"unscreened_plasma_energy_of_free_electrons_eV": 4.5, "least_unscreened_plasma_energy_over_polarisations_eV": 4.38, "polarisation_of_plasmon_and_onset": "none, as they are those of the mean ε", "lowest_plasmon_eV": 11.37, "interband_onset_eV": null, "reflectance_percent": {"450 nm": 40, "550 nm": 34, "633 nm": 43, "650 nm": 45}, "permittivity_at_633_nm": {"ε1": -1.7, "ε2": 7.4}, "dip_in_reflectance": {"wavelength_nm": 540, "reflectance_percent": 34}, "interband_ε2": {"0.5 eV": 57, "0.75 eV": 18, "1 eV": 9.1, "1.25 eV": 10, "1.5 eV": 8.6, "2 eV": 7.0, "3 eV": 8.1, "5 eV": 6.7}, "plasmonic_quality_−ε1/ε2_at_633_nm": 0.23, "colour_CIELAB": {"L*": 67, "a*": 7, "b*": -4, "C*": 8}, "sunlight_absorbed_by_an_opaque_piece_percent": 43, "daylight_through_a_10_nm_film_percent": 48, "width_of_hyperbolic_range_eV": 0.0, "absorption_of_a_small_sphere_in_water_um2_per_um3": {"400 to 700 nm": 26, "700 to 1350 nm": 11}, "mean_interband_ε2_from_800_to_2500_nm": 16}, "structure": {"cell": {"a": 4.815, "b": 6.79, "c": 14.463}, "sites": [["Sc", "4g", 0, 0.2536, 0], ["Sc", "8l", 0, 0.2482, 0.3347], ["Ag", "2b", 0, 0.5, 0.5], ["Ag", "4i", 0, 0, 0.1664], ["Ag", "4j", 0.5, 0, 0.3337], ["Zn", "2c", 0.5, 0.5, 0]], "relaxed_in": "r²SCAN", "starting_structure": "a calculated one from the Alexandria database"}, "ground_state": {"method": "r²SCAN", "program": "dft", "energy_above_hull_meV_per_atom": 3, "magnetic_order": "none"}, "notes_on_the_results": {"notes": ["The free electrons' plasma energy is 4.50 eV (4.6 along a, 4.4 along b and 4.5 along c). The mean ε₁ first rises through zero at 2.10 eV, but with an ε₂ of 7.1 that is too damped to count as a plasmon. The lowest zero that is sharp, or has little loss, is the plasmon at 11.37 eV.", "Up to 8 eV, the mean ε₂ of the transitions between bands has local peaks of 9.7 at 2.6 eV and 10 at 5.8 eV. It is already over 1 at 0.3 eV, the lowest energy that is looked at, so no onset is given. A clear window, in which it stays under 1 just above the plasmon, is looked for only where the plasmon lies under 5 eV.", "Between 0.5 and 5 eV, a small sphere of it in water absorbs with its most prominent peak at 3.96 eV, where its cross-section for each volume is 58 μm² per μm³ and ε is −0.24 + 5.0i. The sphere's plasmon needs ε₁ near −3.5 and a small ε₂.", "From 5.98 eV to 6.25 eV, ε₁ is negative for one polarisation and positive for another. But to count as hyperbolic it has to be larger in size than ε₂ in both, and no such range is 0.05 eV wide. Within that stretch it comes nearest at 6.12 eV, where ε is 0.82 + 8.4i along a, −0.94 + 8.3i along b and −0.97 + 7.7i along c."]}, "run_times": {"this_property": ["r²SCAN single point with independent-particle optics (12 atoms, 243 k-points, 188 bands, k·p interpolation between the k-points): 4.1 min on 4 vCPUs (Intel Xeon)."]}}